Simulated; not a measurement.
{"formula": "C4H5EuN2O7S", "space_group": "P2_1/c", "property": "relaxed structure and formation energy", "method": {"name": "r²SCAN+rVV10", "program": "dft", "known_error": "On molecular and organic crystals with hydrogen in our tests, none with a Hubbard U, it put 14 formation energies 0.1 eV per atom below their measured enthalpies, and made volumes 5% too small, on average. Its competing phases and elements may have used any of our builds. Put on one zero, their energies agreed within 0.13 meV per atom in nine of ten, but about one magnetic run in fifty ended in another state."}, "notes": ["The hull is built from a list of measured and predicted phases of these elements, in the same method. Most of those were relaxed by a learned potential and then loosely by DFT, which in a few left the potential's cell as it was.", "The states at the Fermi level are averaged over about 0.1 eV.", "The formation energy leaves out zero-point energy, which matters with so much hydrogen, and in our tests those of compounds rich in N–H bonds lay 0.06 to 0.19 eV per atom below their measured enthalpies.", "An organic compound can lie far above the hull and still keep, since its bonds change only over high barriers.", "The groups are judged by their atoms' distances, and leave out bonds to metals.", "A label such as C1 counts that element's sites, in the structure's order.", "Our list of phases has no other structure of this formula, so none was compared.", "r²SCAN can make the volume of a compound of divalent Eu 5% too small. It also binds trivalent Eu too weakly, by about 0.6 eV for each Eu atom beyond its usual error, in our test against measurement."], "caution": "Some of these results are doubtful; see the notes after them.", "values": {"formation_energy_eV_per_atom": -1.111, "energy_above_hull_meV_per_atom": 100, "cohesive_energy_eV_per_atom": 4.99, "band_gap_eV": 0.0, "states_at_fermi_level_per_eV_per_atom": 0.15, "unenhanced_sommerfeld_coefficient_mJ_per_K2_per_mol_of_atoms": 0.35, "density_g_per_cm3": 2.99, "volume_Å3_per_atom": 10.46, "magnetic_order": "ferromagnetic", "kind_of_order_is_decided_in_this_method": false, "net_moment_μB_per_formula_unit": 6.01, "covalent_groups_of_non_metals_per_formula_unit": {"C4H3N2O2": 1, "H2O": 1, "SO4": 1}, "dimensions_of_bonding": 2, "is_polar": false, "nearest_neighbours_Å": {"O–H": 0.98, "N–H": 1.01, "C–H": 1.07, "C–O": 1.26, "C–N": 1.32, "O–S": 1.46, "Eu–O": 2.35}, "neighbours": {"Eu": "7 O at 2.35 to 2.50 Å and 1 N at 2.50 Å", "C1": "2 O at 1.26 and 1.27 Å (125° apart) and 1 C at 1.47 Å", "C2": "1 N at 1.37 Å and 2 C at 1.38 and 1.47 Å", "C3": "1 H at 1.08 Å, 1 N at 1.36 Å and 1 C at 1.38 Å (N–C–C 105°)", "C4": "1 H at 1.07 Å and 2 N at 1.32 and 1.35 Å (N–C–N 110°)", "O1": "2 H at 0.98 Å (109° apart) and 1 Eu at 2.40 Å", "O2": "1 S at 1.50 Å and 2 Eu at 2.39 and 2.50 Å", "O3 and O6": "1 S at 1.47 to 1.49 Å and 1 Eu at 2.35 to 2.45 Å", "O4 and O7": "1 C at 1.26 to 1.27 Å and 1 Eu at 2.36 to 2.44 Å", "O5": "1 S at 1.46 Å", "N1": "2 C at 1.32 and 1.37 Å (106° apart) and 1 Eu at 2.50 Å", "N2": "1 H at 1.01 Å and 2 C at 1.35 and 1.36 Å (C–N–C 108°)", "H1 and H2": "1 O at 0.98 Å, facing 1 O at 1.84 Å (O–H···O 161 to 162°)", "H3": "1 N at 1.01 Å, facing 1 O at 2.19 Å (N–H···O 124°)", "H4 and H5": "1 C at 1.07 to 1.08 Å", "S": "4 O at 1.46 to 1.50 Å"}, "lowest_mixture_of_other_formulas": [{"formula": "NH4HCO3", "space_group": "Pccn", "share_of_atoms": 0.5, "formation_energy_eV_per_atom": -0.965, "structure_is_from": "the Materials Project"}, {"formula": "EuSO4", "space_group": "Pnma", "share_of_atoms": 0.3, "formation_energy_eV_per_atom": -2.419, "structure_is_from": "the Materials Project"}, {"formula": "C", "share_of_atoms": 0.15}, {"formula": "N2", "space_group": "P4_2/mnm", "share_of_atoms": 0.05, "formation_energy_eV_per_atom": -0.047, "structure_is_from": "the Materials Project"}], "energy_above_that_mixture_meV_per_atom": 100}, "measured": ["Measured at an unlisted temperature: a = 11.209 Å, b = 6.541 Å, c = 12.203 Å and β = 107.92° (Sun and Yang, Dalton Transactions, 2007; COD 7005851). The relaxed volume is 1.7% smaller. In the measured cell, the relaxed fractional coordinates put every atom but H within 0.07 Å of its measured place, and every H within 0.27 Å. A measured place of H is often rough, above all where it was found with X-rays, which hardly see H and put it too near the atom that it is bonded to.", "Measured: volume 10.64 Å³/atom (293 K, diffraction)."], "structure": {"cell": {"a": 11.147, "b": 6.498, "c": 12.144, "beta": 107.96}, "sites": [["Eu", "4e", 0.1623, 0.1359, 0.1064], ["C", "4e", 0.2798, 0.2223, 0.8924], ["C", "4e", 0.3937, 0.2318, 0.9932], ["C", "4e", 0.4813, 0.7382, -0.0032], ["C", "4e", 0.4954, 0.2232, 0.1754], ["O", "4e", 0.0434, 0.0154, 0.2282], ["O", "4e", 0.0531, 0.6799, 0.5077], ["O", "4e", 0.1304, 0.0062, 0.6003], ["O", "4e", 0.1808, 0.1571, 0.912], ["O", "4e", 0.2005, 0.6174, 0.9419], ["O", "4e", 0.2632, 0.7029, 0.6274], ["O", "4e", 0.2869, 0.222, 0.2955], ["N", "4e", 0.3811, 0.2083, 0.1015], ["N", "4e", 0.4192, 0.7456, 0.8813], ["H", "4e", 0.0347, 0.0622, 0.8059], ["H", "4e", 0.0823, 0.5305, 0.8077], ["H", "4e", 0.325, 0.7257, 0.8455], ["H", "4e", 0.4308, 0.7166, 0.0585], ["H", "4e", 0.4799, 0.7137, 0.2321], ["S", "4e", 0.1632, 0.6748, 0.0427]], "relaxed_in": "r²SCAN+rVV10", "before_relaxation": {"source": "a measured one from the Crystallography Open Database", "space_group": "P2_1/c", "cell": {"a": 11.209, "b": 6.541, "c": 12.203, "beta": 107.92}, "sites": [["Eu", "4e", 0.1615, 0.1416, 0.106], ["C", "4e", 0.2756, 0.2231, 0.8916], ["C", "4e", 0.3909, 0.2337, 0.9911], ["C", "4e", 0.4864, 0.7396, 0.0008], ["C", "4e", 0.4931, 0.2288, 0.1715], ["O", "4e", 0.0422, 0.0239, 0.2252], ["O", "4e", 0.0514, 0.6819, 0.5107], ["O", "4e", 0.1344, 0.0017, 0.6021], ["O", "4e", 0.1784, 0.1591, 0.9123], ["O", "4e", 0.1988, 0.6235, 0.9431], ["O", "4e", 0.2617, 0.6958, 0.6266], ["O", "4e", 0.2818, 0.2231, 0.2946], ["N", "4e", 0.3782, 0.2147, 0.1001], ["N", "4e", 0.4234, 0.7437, 0.8856], ["H", "4e", 0.0202, 0.0405, 0.8147], ["H", "4e", 0.0718, 0.5349, 0.7897], ["H", "4e", 0.3437, 0.7309, 0.8549], ["H", "4e", 0.4526, 0.7223, 0.0609], ["H", "4e", 0.4864, 0.7209, 0.2487], ["S", "4e", 0.1631, 0.6789, 0.0444]]}}, "notes_on_the_results": {"notes": ["DFT reaches this structure both by itself and after a learned potential has taken the relaxation's first steps. No distortion of lower symmetry was looked for, except any that an order of spins or orbitals brings, so the crystal may be unstable against one.", "Through its 7 O and 1 N, Eu shares edges with 1 Eu and 1 S, and corners with 2 S. Through its 4 O, S shares an edge with 1 Eu, and corners with 2 Eu. That count leaves out C.", "The strongest bonds, judged by their lengths, form layers, and the shortest contact between those is O–H at 2.19 Å. Between atoms other than H it is O–N at 2.88 Å.", "The formation energy is relative to distorted bcc Eu (antiferromagnetic in r²SCAN+rVV10), graphite, O₂ molecules, N₂ molecules, H₂ molecules and orthorhombic S₈.", "The relaxed crystal is itself among the listed phases, and the Materials Project or the COD lists a sample in its space group.", "Its Eu has a moment of about 6 μB, which marks it as trivalent, or nearly so. The real trivalent ion has no moment in its ground state, since its orbital moment, which is left out here, cancels its spin. r²SCAN+rVV10 also puts its one empty majority-spin 4f level at or just above the Fermi level, which closes any real gap or makes it far too narrow.", "The magnetic order is undecided, since the lowest states are too close to rank with confidence.", "Any gap is under 0.05 eV. Its Fermi level lies about 0.2 eV below a gap of about 3.7 eV, with 4 holes between them for every 80 atoms. A functional without exact exchange, or a high symmetry, can spread out a carrier that the real crystal traps. r²SCAN puts europium's filled 4f states too high, which often closes a gap, and then makes its magnetic order unreliable. In that functional the crystal's electrons nearly fill whole bands, so the real one may well be a semiconductor.", "r²SCAN+rVV10 can choose the wrong magnetic order in a metal."]}, "run_times": {"relaxation_and_ground_state": ["The learned potential PET-OMat, first guess at the structure, which DFT may not use (80 atoms): 25 s on 4 vCPUs (AMD EPYC).", "r²SCAN+rVV10 single point, 15 runs (spin-polarised): from 28 s (80 atoms, 12 k-points) to 86 s (160 atoms, 24 k-points, light settings) on 16 vCPUs (AMD EPYC), summing to 13 min.", "r²SCAN+rVV10 relaxation, 6 runs (spin-polarised): from 47 s (80 atoms, 24 k-points, 2 steps) to 5.2 min (80 atoms, 120 k-points, 2 steps) on 16 vCPUs, summing to 18 min.", "r²SCAN+rVV10 single point with band energies, 2 runs (80 atoms, 120 k-points, spin-polarised): 1.9 min (bands at 18 k-points) and 3.8 min (bands at 114 k-points) on 16 vCPUs (AMD EPYC).", "Together these used 9.7 vCPU-hours."]}}